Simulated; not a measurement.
{"material": "amorphous Al₃O₃N", "defect": "Si in place of Al", "method": "These results are calculated by density functional theory, in the hybrid HSE06 unless a key names another functional. The film is modelled by 6 periodic cells, with no surface, which were chosen from 12 for a low energy and a wide gap. First the learned potential PET-MAD-S 1.6 quenched them from the melt at about 60 K/ps, with springs to keep hot anions from pairing. r²SCAN then aged each by keeping whichever of over 100 local disturbances lowered it, and r²SCAN+rVV10 relaxed it to zero stress. Plain r²SCAN then relaxed its atoms once more. Each site is a random Al atom of a cell. The film only relaxes about the defect, and isn't melted or annealed with it, so an impurity that was there during growth may be bonded otherwise. Our plane-wave PAW DFT code relaxed each charge at fixed volume and spin, first in r²SCAN (500 eV) from distorted starts and from the neighbouring charges' structures, and then in HSE06 (450 eV) from the best of those, at the k-point (¼, ¼, ¼), with Γ too for the band edges. Spin–orbit coupling and zero-point motion are left out. Charged cells have Kumagai and Oba's correction, and vertical levels that of Gake et al., both in our own code, with the film's dielectric constants from perturbation theory in r²SCAN, at Γ in one to three of its cells.", "known_error": "In our tests, mostly on vacancies, H and main-group guests in oxides and nitrides, a site's thermodynamic level in HSE06 moved by 0.05 eV in VASP at the same structures (root mean square), by 0.2 in a cell four times as large, and by 0.2 with 60% more starts, which moved a mean of six sites by 0.1. Most hardly moved, and a few by 1 eV or more. Those starts moved HSE06's vertical levels by 0.4 eV, and formation energies in both HSE06 and r²SCAN by 0.2, apart from two sites in Si₃N₄. Where we compared them, HSE06's gaps of such cells lay from about 1.5 eV under measured ones (SiO₂ and AlN) to about 1 over (Nb₂O₅), so whether a level near an edge is in a real film's gap isn't settled.", "check_against_measurements": "We found no measured level of an identified defect in an amorphous nitride. In HSE06, eleven vertical levels in amorphous oxides were 0.9 eV from measured absorption, photoemission and detrapping energies (root mean square), which misses our bar of 0.6, though an absorption also has the attraction that these leave out. The error in a change was 1.2 eV, against 2.1 for predicting none. HSE06's thermodynamic levels in two silicate glasses failed against redox potentials in melts: under 80% of pairs were in order, and changes were worse than predicting none. A melt compensates each charge and these cells don't, and the errors follow the defect's charge, by about 1 eV for each unit.", "definitions": "A level is the Fermi level at which two relaxed charges are equal in energy, whatever barrier lies between them. A vertical level keeps the atoms of its first charge, and has no attraction between electron and hole. Each method's edges are its own highest filled and lowest empty levels of the same cell with nothing added. They can be tail states, and they and the film's own traps can lie on the miscoordinated atoms that a fast quench leaves. U is the level at which a charge gains an electron less that at which it loses one. It is given only at sites where every carrier is on or beside the defect, and the spin on the Si changes in both steps with no bond between anions made or broken, so its mean needn't be the difference of the mean levels. A carrier counts as spread if under about half of it lies in a sphere of 15 atoms' volume. So small a cell can't hold a shallow, hydrogen-like state. A state with no unpaired electron is spin-restricted. Each method has its own state of each charge, which is the lowest that it found, except that one with a spread carrier has to be 0.7 eV lower to count, and one with a carrier trapped elsewhere 0.5 eV. Charges that weren't tried can be lower, as the film itself can trap further carriers. A bond is any contact within 0.45 Å of the covalent radii's sum that no third atom bridges at over 80°. Formation energies have the Fermi level at the method's own valence edge, and exchange atoms with Si and fcc Al. They leave out what the glass itself gained, where undoing the defect shows a gain. If the Si held all the change, its formal valence would be the charge plus 3. An atom's spin or share is that in its Voronoi cell.", "charges_tried": ["+1", "0", "−1"], "site": "5 of 6", "place_angstrom": [4.97, 9.15, 8.51], "bonds_of_the_Al_that_was_there_in_r2scan": "O at 1.77, O at 1.79, N at 1.83, N at 1.91 Å", "the_host_cells_atoms_by_number_of_bonds_in_r2scan": {"Al": {"4": 36, "5": 11, "6": 1}, "N": {"3": 1, "4": 15}, "O": {"2": 4, "3": 42, "4": 2}}, "structure_before_relaxing_made_from_the_r2scan_host": {"lattice_angstrom": [[10.747, 0.063, -0.013], [0.063, 10.607, -0.083], [-0.013, -0.084, 10.771]], "positions_angstrom": {"Al1": [7.06, 2.81, 0.68], "Al2": [4.66, 8.44, 1.82], "Al3": [0.0, 4.82, 3.97], "Al4": [1.04, 0.52, 3.96], "Al5": [10.38, 3.43, 6.96], "Al6": [1.44, 8.41, 1.84], "Al7": [4.09, 1.99, 5.47], "Al8": [0.85, 1.63, 9.69], "Al9": [5.42, 4.84, 6.06], "Al10": [10.29, 10.41, 0.1], "Al11": [6.52, 3.32, 3.67], "Al12": [8.09, 8.86, 5.52], "Al13": [4.03, 7.39, 6.82], "Al14": [5.73, 10.06, 4.16], "Al15": [8.5, 2.11, 8.92], "Al16": [7.48, 10.3, 1.66], "Al17": [2.21, 3.86, 5.64], "Al18": [1.38, 2.98, 1.75], "Al19": [2.85, 3.93, 10.62], "Al20": [6.45, 6.98, 9.17], "Al21": [5.55, 5.58, 1.44], "Al22": [3.93, 1.57, 8.52], "Al23": [3.11, 9.58, 5.5], "Al24": [1.36, 7.62, 8.22], "Al25": [2.93, 4.55, 7.99], "Al26": [8.13, 5.8, 4.82], "Al27": [8.09, 5.38, 10.43], "Al28": [6.74, 0.98, 6.61], "Al29": [8.04, 4.92, 7.69], "Al30": [2.77, 5.56, 2.85], "Al31": [5.24, 0.34, 0.28], "Al32": [8.39, 7.1, 2.32], "Al33": [9.85, 7.68, 10.35], "Al34": [8.19, 9.63, 8.49], "Al35": [1.31, 1.1, 6.67], "Al36": [2.24, 10.04, 9.14], "Al37": [3.59, 6.93, 9.96], "Al38": [9.07, 2.25, 4.69], "Al39": [5.78, 6.73, 4.04], "Al40": [5.72, 4.04, 9.25], "Al41": [9.47, 7.08, 7.56], "Al42": [1.74, 6.68, 5.58], "Al43": [10.71, 9.27, 6.23], "Al44": [2.51, 0.35, 1.35], "Al45": [9.08, 4.17, 2.27], "Al46": [4.35, 2.81, 2.24], "Al47": [9.7, 10.02, 3.06], "N48": [9.24, 5.75, 3.33], "N49": [5.91, 3.66, 1.81], "N50": [2.95, 3.99, 1.75], "N51": [4.0, 3.32, 9.25], "N52": [6.61, 4.83, 4.68], "N53": [4.24, -0.02, 9.52], "N54": [9.12, 3.63, 8.21], "N55": [8.16, 6.39, 8.83], "N56": [1.42, 10.25, 5.49], "N57": [4.75, 7.25, 8.58], "N58": [3.85, 3.96, 6.37], "N59": [9.0, 8.8, 7.11], "N60": [6.22, 5.45, 10.39], "N61": [1.72, 5.2, 4.48], "N62": [1.32, 0.25, -0.03], "N63": [2.1, 1.23, 8.31], "O64": [7.52, 2.08, 5.53], "O65": [9.13, 9.28, 9.92], "O66": [1.01, 9.34, 7.9], "O67": [10.09, 1.07, 3.94], "O68": [2.93, 7.86, 5.21], "O69": [4.04, 9.2, 6.99], "O70": [0.74, 9.66, 2.88], "O71": [10.42, 1.7, 6.7], "O72": [3.06, 9.29, 1.68], "O73": [5.86, 9.45, 1.0], "O74": [5.13, 6.57, 5.79], "O75": [7.7, 0.71, 8.09], "O76": [1.78, 1.45, 2.58], "O77": [8.43, 8.83, 2.4], "O78": [6.71, 9.99, 5.69], "O79": [4.35, 7.02, 0.79], "O80": [6.93, 2.8, 9.66], "O81": [8.91, 5.81, 6.4], "O82": [6.84, 1.05, 0.6], "O83": [5.02, 1.48, 6.99], "O84": [0.05, 3.76, 2.51], "O85": [1.3, 4.02, 7.21], "O86": [2.51, 6.42, 7.27], "O87": [9.2, 0.27, 1.57], "O88": [2.66, 5.43, 9.67], "O89": [10.09, 3.72, 5.17], "O90": [0.35, 7.38, 6.38], "O91": [10.68, 6.99, 8.93], "O92": [6.71, 6.59, 2.32], "O93": [8.23, 2.95, 3.2], "O94": [8.49, 3.98, 0.65], "O95": [4.47, 5.87, 3.07], "O96": [2.22, 2.11, 5.33], "O97": [6.73, 0.32, 3.23], "O98": [5.18, 8.48, 3.53], "O99": [2.46, 8.22, 9.53], "O100": [0.21, 8.56, 0.61], "O101": [9.58, 9.32, 4.72], "O102": [4.84, 2.6, 3.97], "O103": [6.29, 4.57, 7.62], "O104": [1.75, 6.79, 2.25], "O105": [9.85, 1.3, 9.79], "O106": [1.32, 3.09, -0.06], "O107": [6.67, 8.85, 8.88], "O108": [7.43, 7.43, 4.73], "O109": [4.07, 1.28, 1.29], "O110": [8.97, 6.67, 0.65], "O111": [4.11, 0.18, 4.8], "Si112": [4.97, 9.15, 8.51]}}, "gap_in_hse06_ev": 4.52, "gap_in_r2scan_ev": 3.7, "levels": [{"charges": "+1/0", "above_valence_edge_in_hse06_ev": 4.22, "below_conduction_edge_in_hse06_ev": 0.3, "above_valence_edge_in_r2scan_ev": 3.52}, {"charges": "0/−1", "above_valence_edge_in_hse06_ev": 3.46, "below_conduction_edge_in_hse06_ev": 1.06, "above_valence_edge_in_r2scan_ev": 2.98}, {"charges": "+1/−1", "above_valence_edge_in_hse06_ev": 3.84, "below_conduction_edge_in_hse06_ev": 0.68, "above_valence_edge_in_r2scan_ev": 3.25}], "vertical_levels": [{"from_charge": "0", "to_charge": "+1", "above_valence_edge_in_hse06_ev": 1.78, "below_conduction_edge_in_hse06_ev": 2.74}, {"from_charge": "−1", "to_charge": "0", "above_valence_edge_in_hse06_ev": 1.13, "below_conduction_edge_in_hse06_ev": 3.39}], "u_by_charge_in_hse06_ev": {"0": -0.76}, "states_in_hse06": [{"charge": "+1", "unpaired_electrons": 0, "lowest_of_the_charges_tried_at_fermi_levels": "below 3.84 eV", "formation_energy_in_r2scan_ev": -0.85, "correction_included_in_hse06_ev": 0.22, "bonds_of_the_added_Si": "O at 1.65, O at 1.68, N at 1.71, N at 1.76 Å", "unpaired_electrons_tried_in_either_method": [0], "starts": {"HSE06": 1, "r²SCAN": 8}, "largest_force_ev_per_angstrom": 0.018, "relaxed_positions_of_atoms_that_moved_over_0.15_angstrom": {"N57": [4.72, 7.42, 8.66], "O69": [4.19, 9.22, 7.03], "O107": [6.61, 8.93, 8.7]}}, {"charge": "0", "unpaired_electrons": 1, "carriers": "on or beside the defect", "formation_energy_in_r2scan_ev": 2.67, "bonds_of_the_added_Si": "N at 1.77, O at 1.78, N at 1.82, O at 1.84 Å", "atoms_with_most_spin": [{"atom": "Si112", "spin": 0.52}, {"atom": "O107", "spin": 0.11, "from_the_added_atom_angstrom": 1.8, "bonds": "Si at 1.78, Al at 1.79, Al at 1.87 Å"}], "unpaired_electrons_tried_in_either_method": [1], "starts": {"HSE06": 1, "r²SCAN": 12}, "largest_force_ev_per_angstrom": 0.014, "relaxed_positions_of_atoms_that_moved_over_0.15_angstrom": {"N57": [4.83, 7.48, 8.56], "O69": [3.84, 9.24, 7.1], "O107": [6.71, 8.88, 9.21], "Si112": [5.18, 9.26, 8.37]}}, {"charge": "−1", "unpaired_electrons": 0, "carriers": "on or beside the defect", "lowest_of_the_charges_tried_at_fermi_levels": "above 3.84 eV", "formation_energy_in_r2scan_ev": 5.64, "correction_included_in_hse06_ev": 0.1, "bonds_of_the_added_Si": "O at 1.74, O at 1.75, N at 1.77, Al at 2.50 Å", "other_minima": [{"uncorrected_energy_over_this_in_hse06_ev": 0.32, "unpaired_electrons": 0}], "unpaired_electrons_tried_in_either_method": [0, 2], "starts": {"HSE06": 2, "r²SCAN": 19}, "largest_force_ev_per_angstrom": 0.037, "relaxed_positions_of_atoms_that_moved_over_0.15_angstrom": {"Al7": [4.09, 1.81, 5.32], "Al9": [5.52, 4.98, 6.13], "Al17": [2.31, 3.98, 5.8], "Al20": [6.33, 6.85, 9.13], "Al22": [3.85, 1.8, 8.44], "Al24": [1.39, 7.68, 8.37], "Al25": [3.32, 5.01, 8.16], "Al28": [6.64, 0.8, 6.71], "Al29": [8.13, 4.92, 7.81], "Al33": [9.7, 7.66, 10.3], "Al34": [8.05, 9.58, 8.45], "N53": [4.3, 0.11, 9.36], "N57": [4.63, 6.55, 8.5], "N58": [3.87, 4.41, 6.49], "O64": [7.46, 1.94, 5.6], "O65": [8.97, 9.27, 9.91], "O69": [4.07, 9.12, 7.14], "O71": [10.4, 1.73, 6.52], "O74": [5.34, 6.76, 5.81], "O75": [7.85, 0.7, 8.1], "O78": [6.8, 9.92, 5.48], "O83": [4.88, 1.7, 6.89], "O86": [2.38, 6.57, 7.35], "O88": [2.52, 5.52, 9.82], "O89": [9.92, 3.77, 5.17], "O90": [0.24, 7.4, 6.26], "O96": [2.35, 2.21, 5.42], "O97": [6.6, 0.39, 3.07], "O107": [6.39, 8.71, 8.8], "O108": [7.59, 7.37, 4.57], "Si112": [5.33, 9.88, 8.05]}}]}